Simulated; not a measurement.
{"formula": "Si3N4", "crystal": "β-Si3N4", "space_group": "P6_3/m", "property": "how much a point defect lowers the lattice thermal conductivity", "of": {"defect": "Li on Si's site", "site": "6h (0.1754, 0.406, 0.25)", "charge": -3, "unpaired_electrons": 0, "guest's_distance_from_that_site_in_r²SCAN_Å": 0.06, "masses_amu": {"Li": 6.9, "Si": 28.1}, "1e20_per_cm3_as_percent_of_the_atoms": 0.1}, "series": ["Defects on Si's site in β-Si3N4, at a charge of −3, as scatterers of heat", "Li on Si's site in β-Si3N4, at each charge, as a scatterer of heat", "Li on Si's site in different crystals, at a charge of −3, as a scatterer of heat"], "method": {"programs": "VASP 6.6.1 for the forces, phono3py 4.13 for three-phonon scattering and the Boltzmann equation, FourPhonon 1.3 for four-phonon scattering, and our own scripts for the sum over the three lowest branches, isotope scattering (by Tamura's formula), relaxations, force constants and T-matrix", "steps": ["The defect's spin and starting structure were taken from a separate search of ours in VASP, among several structures. By that search's energies in r²SCAN, set against HSE06's band edges, this is its stable charge for Fermi levels from 2.44 to 5.77 eV above the valence-band top, in a gap of 5.77 eV.", "It was relaxed in r²SCAN in supercells of 84 and 210 sites, and from r²SCAN's structure in HSE06 and in PBEsol in 84, each at that method's own lattice constants, in a uniform background charge. Its distances and stretching constants are given for the large supercell in r²SCAN, and for the small one in the other two.", "In each of those, force constants were calculated for the guest and its first neighbours, and for any far-moved or spin-bearing atoms and their neighbours, by moves of ±0.02 Å, with symmetry used for equivalent atoms. In r²SCAN's small supercell that was done for the nearest 17 atoms, out to about the second neighbours, and every method takes the outer ones' part from there. HSE06 and PBEsol take the change from the small supercell to the large one from r²SCAN. Further out, to about 9 Å, the change in the force constants comes from the defect's strain and the pure crystal's third-order constants.", "Each phonon's rate of scattering is the T-matrix's, which holds to all orders for one defect in an endless crystal (after Mingo and others, 2010). It's averaged over the defect's orientations, multiplied by the concentration, and added to the phonon's other rates. A rate that is given for a frequency is a weighted mean over the phonons within about 12% of it, each scaled to it as the fourth power (or within about 20% and as the square, for the pure crystal's). So near a sharp resonance it can be far from the rate at that very frequency. Mass and bonds interfere, so their separate parts don't add up to the whole. A resonance here is a frequency at which one scattering channel's phase shift rises through an odd multiple of π/2, where that channel scatters as strongly as it can. It may be sharp or very broad, and is counted only if the shift goes on by at least 0.1π before it falls back. The shifts are found with the crystal's spectrum smoothed over about 0.2% of its highest frequency, so a resonance that needs a sharper feature of that spectrum, such as a flat band's edge, isn't counted. In 200 tests on coarser grids of frequencies and wavevectors, 96% gave the same result within 3%. In the others the lowest resonance moved by up to 60%, or was found on only one grid.", "The pure crystal was relaxed in each method, at 0 K and with no thermal expansion. HSE06's was relaxed in r²SCAN with the hybrid's change in the forces and stress added, as found in a supercell of 84 atoms.", "Its harmonic force constants come from moving each atom by ±0.02 Å, in r²SCAN in a supercell of 210 atoms. HSE06's and PBEsol's are those, plus the method's own difference from r²SCAN in 84 atoms. Each supercell has one k-point, away from Γ, and a cutoff of 420 eV. The dipoles' long-range part has VASP's Born charges in PBEsol, and the electronic permittivity in r²SCAN from our DFT code. It's multiplied by 1.01 in HSE06 and 0.93 in PBEsol, as fitted to their distant force constants.", "Its third- and fourth-order constants were fitted to the forces in small, randomly shaken supercells, in r²SCAN and in PBEsol. HSE06 has no fit of its own. It takes r²SCAN's, with the third order multiplied by 1.01, the ratio of the two methods' cubic forces in one shaken supercell.", "The conductivity is the lattice's alone, with three-phonon, four-phonon and natural isotope scattering, and is a mean over directions unless one is named. Relaxation times were summed over a mesh of 1,701 wavevectors, except in the three lowest branches, which our own script summed over 6,000 distinct ones that crowd towards Γ. There the three- and four-phonon rates are interpolated, with the three-phonon ones near Γ calculated on meshes two and four times as fine. For longer waves than were calculated, both are taken to fall as the square of the frequency. What the full solution of the Boltzmann equation adds to the relaxation times' result was taken from a mesh of 275 wavevectors, and the tunnelling between branches was added."], "known_error": "This method missed our pass mark against measurements at 300 K. For 11 impurities that give few free carriers, r²SCAN's added thermal resistivity is typically off by a factor of 1.6, either way, where the mark was 1.5. The worst three are off by 2.5 to 3, and the conductivity itself typically by 22%. Of 21 pairs of their samples that differ clearly, 15 are in the right order. A twelfth impurity gave no result. It's much worse for dopants that give free carriers. For five in Si, 3C-SiC and GaN, the measured added resistivity is typically four times r²SCAN's, and can be far more, probably because the carriers' own scattering is left out. So these values aren't those of a crystal with that many free carriers. The change in the force constants is cut off beyond the nearest atoms, in every method alike. Against r²SCAN's own forces for a frozen sound wave, on ten dopants, that put the bonds' part of the scattering off by about 10% in the middle of the acoustic band, and by a typical factor of 1.5 (2.7 at worst) at the lowest frequencies tested, either way. Against published calculations of 12 defects, r²SCAN's added resistivity is within 40% for nine. For three shallow dopants it's about two to four times smaller than theirs, which we haven't explained."}, "results": {"r²SCAN": {"mean_conductivity_at_300_K_without_free_carriers_W_per_m_K": {"pure": 208, "1e17 per cm³": 208, "1e18 per cm³": 205, "1e19 per cm³": 182, "1e20 per cm³": 109, "1e21 per cm³": 45.1}, "defects_per_cm3_that_lower_it_by": {"a tenth": 7.5e+18, "half": 1.2e+20}, "with_1e20_defects_per_cm3": {"fall_at_300_K_percent": 47, "added_thermal_resistivity_at_300_K_m_K_per_kW": 4.3, "conductivity_at_300_K_with_part_of_the_scattering_W_per_m_K": {"the change of mass alone": 179, "the change of the bonds alone": 93.9}, "other_conductivities_W_per_m_K": {"across c, at 300 K": {"pure": 143, "with_defects": 84.9}, "along c, at 300 K": {"pure": 337, "with_defects": 158}, "at 200 K": {"pure": 395, "with_defects": 166}, "at 400 K": {"pure": 137, "with_defects": 83.0}, "at 600 K": {"pure": 80.8, "with_defects": 57.1}, "with boundaries that limit free paths to 20 nm, at 300 K": {"pure": 25.1, "with_defects": 17.6}, "with boundaries that limit free paths to 100 nm, at 300 K": {"pure": 66.8, "with_defects": 35.1}, "with boundaries that limit free paths to 1000 nm, at 300 K": {"pure": 143, "with_defects": 66.1}}, "below_which_half_of_the_heat_is_carried_by_relaxation_times_at_300_K": {"frequency_THz": {"pure": 5.0}, "free_path_nm": {"pure": 260}}, "mean_scattering_rates_of_phonons_at_300_K_per_ns": {"2 THz": {"by_the_defects": 0.8, "by_their_mass_alone": 0.069, "by_their_bonds_alone": 0.85, "in_the_pure_crystal": 5.8}, "3 THz": {"by_the_defects": 9.1, "by_their_mass_alone": 0.44, "by_their_bonds_alone": 13, "in_the_pure_crystal": 13}, "4 THz": {"by_the_defects": 12, "by_their_mass_alone": 1.0, "by_their_bonds_alone": 22, "in_the_pure_crystal": 17}, "6 THz": {"by_the_defects": 120, "by_their_mass_alone": 5.2, "by_their_bonds_alone": 230, "in_the_pure_crystal": 37}, "8 THz": {"by_the_defects": 170, "by_their_mass_alone": 16, "by_their_bonds_alone": 210, "in_the_pure_crystal": 52}, "12 THz": {"by_the_defects": 130, "by_their_mass_alone": 29, "by_their_bonds_alone": 170, "in_the_pure_crystal": 86}}}, "lowest_resonance": {"frequency_THz": 6.9}, "the_guest's_neighbours": [{"to": "4 N", "distance_Å": 1.9, "stretching_constant_eV_per_Å2": 4.3}], "Si's_neighbours_in_the_pure_crystal": [{"to": "4 N", "distance_Å": 1.73, "stretching_constant_eV_per_Å2": 15.8}], "principal_stiffnesses_against_moving_that_atom_alone_eV_per_Å2": {"Li": [7.5, 8.7, 10.0], "Si in the pure crystal": [33.6, 36.5, 38.8]}}, "HSE06": {"mean_conductivity_at_300_K_without_free_carriers_W_per_m_K": {"pure": 207, "1e17 per cm³": 207, "1e18 per cm³": 204, "1e19 per cm³": 181, "1e20 per cm³": 108, "1e21 per cm³": 44.8}, "defects_per_cm3_that_lower_it_by": {"a tenth": 7.3e+18, "half": 1.1e+20}, "with_1e20_defects_per_cm3": {"fall_at_300_K_percent": 48, "added_thermal_resistivity_at_300_K_m_K_per_kW": 4.4, "conductivity_at_300_K_with_part_of_the_scattering_W_per_m_K": {"the change of mass alone": 178, "the change of the bonds alone": 92.8}, "other_conductivities_W_per_m_K": {"across c, at 300 K": {"pure": 143, "with_defects": 84.2}, "along c, at 300 K": {"pure": 336, "with_defects": 156}, "at 200 K": {"pure": 391, "with_defects": 163}, "at 400 K": {"pure": 137, "with_defects": 82.5}, "at 600 K": {"pure": 81.0, "with_defects": 57.0}, "with boundaries that limit free paths to 20 nm, at 300 K": {"pure": 25.3, "with_defects": 17.7}, "with boundaries that limit free paths to 100 nm, at 300 K": {"pure": 67.2, "with_defects": 35.1}, "with boundaries that limit free paths to 1000 nm, at 300 K": {"pure": 143, "with_defects": 65.7}}, "below_which_half_of_the_heat_is_carried_by_relaxation_times_at_300_K": {"frequency_THz": {"pure": 5.0}, "free_path_nm": {"pure": 260}}, "mean_scattering_rates_of_phonons_at_300_K_per_ns": {"2 THz": {"by_the_defects": 0.79, "by_their_mass_alone": 0.069, "by_their_bonds_alone": 0.84, "in_the_pure_crystal": 6.0}, "3 THz": {"by_the_defects": 9.1, "by_their_mass_alone": 0.44, "by_their_bonds_alone": 13, "in_the_pure_crystal": 13}, "4 THz": {"by_the_defects": 12, "by_their_mass_alone": 1.0, "by_their_bonds_alone": 23, "in_the_pure_crystal": 17}, "6 THz": {"by_the_defects": 120, "by_their_mass_alone": 5.3, "by_their_bonds_alone": 230, "in_the_pure_crystal": 37}, "8 THz": {"by_the_defects": 170, "by_their_mass_alone": 16, "by_their_bonds_alone": 220, "in_the_pure_crystal": 53}, "12 THz": {"by_the_defects": 140, "by_their_mass_alone": 29, "by_their_bonds_alone": 180, "in_the_pure_crystal": 86}}}, "lowest_resonance": {"frequency_THz": 6.9}, "the_guest's_neighbours": [{"to": "4 N", "distance_Å": 1.89, "stretching_constant_eV_per_Å2": 4.1}], "Si's_neighbours_in_the_pure_crystal": [{"to": "4 N", "distance_Å": 1.73, "stretching_constant_eV_per_Å2": 16.1}], "principal_stiffnesses_against_moving_that_atom_alone_eV_per_Å2": {"Li": [7.3, 8.4, 9.7], "Si in the pure crystal": [33.9, 37.0, 39.3]}}, "PBEsol": {"mean_conductivity_at_300_K_without_free_carriers_W_per_m_K": {"pure": 165, "1e17 per cm³": 165, "1e18 per cm³": 162, "1e19 per cm³": 144, "1e20 per cm³": 85.9, "1e21 per cm³": 35.0}, "defects_per_cm3_that_lower_it_by": {"a tenth": 7.6e+18, "half": 1.1e+20}, "with_1e20_defects_per_cm3": {"fall_at_300_K_percent": 48, "added_thermal_resistivity_at_300_K_m_K_per_kW": 5.6, "conductivity_at_300_K_with_part_of_the_scattering_W_per_m_K": {"the change of mass alone": 144, "the change of the bonds alone": 74.0}, "other_conductivities_W_per_m_K": {"across c, at 300 K": {"pure": 113, "with_defects": 66.1}, "along c, at 300 K": {"pure": 267, "with_defects": 125}, "at 200 K": {"pure": 306, "with_defects": 126}, "at 400 K": {"pure": 110, "with_defects": 66.3}, "at 600 K": {"pure": 65.5, "with_defects": 46.2}, "with boundaries that limit free paths to 20 nm, at 300 K": {"pure": 23.3, "with_defects": 16.3}, "with boundaries that limit free paths to 100 nm, at 300 K": {"pure": 59.0, "with_defects": 31.2}, "with boundaries that limit free paths to 1000 nm, at 300 K": {"pure": 118, "with_defects": 55.2}}, "below_which_half_of_the_heat_is_carried_by_relaxation_times_at_300_K": {"frequency_THz": {"pure": 4.9}, "free_path_nm": {"pure": 210}}, "mean_scattering_rates_of_phonons_at_300_K_per_ns": {"2 THz": {"by_the_defects": 1.3, "by_their_mass_alone": 0.083, "by_their_bonds_alone": 1.5, "in_the_pure_crystal": 7.8}, "3 THz": {"by_the_defects": 12, "by_their_mass_alone": 0.49, "by_their_bonds_alone": 18, "in_the_pure_crystal": 17}, "4 THz": {"by_the_defects": 16, "by_their_mass_alone": 1.1, "by_their_bonds_alone": 34, "in_the_pure_crystal": 21}, "6 THz": {"by_the_defects": 170, "by_their_mass_alone": 6.3, "by_their_bonds_alone": 250, "in_the_pure_crystal": 45}, "8 THz": {"by_the_defects": 170, "by_their_mass_alone": 21, "by_their_bonds_alone": 220, "in_the_pure_crystal": 66}, "12 THz": {"by_the_defects": 120, "by_their_mass_alone": 33, "by_their_bonds_alone": 170, "in_the_pure_crystal": 110}}}, "lowest_resonance": {"frequency_THz": 5.1}, "the_guest's_neighbours": [{"to": "4 N", "distance_Å": 1.89, "stretching_constant_eV_per_Å2": 4.2}], "Si's_neighbours_in_the_pure_crystal": [{"to": "4 N", "distance_Å": 1.74, "stretching_constant_eV_per_Å2": 15.6}], "principal_stiffnesses_against_moving_that_atom_alone_eV_per_Å2": {"Li": [7.1, 8.3, 9.6], "Si in the pure crystal": [31.8, 35.1, 37.2]}}}, "agreement": "At 300 K, 1e20 of these defects per cm³ lower the mean conductivity by 47% in r²SCAN, 48% in HSE06 and 48% in PBEsol. So the methods roughly agree on the added resistivity, whose largest value is 1.28 times the smallest. Beside that of the Si that it replaces, the guest's mean stiffness is 76% lower in r²SCAN, 77% lower in HSE06 and 76% lower in PBEsol. In every method the change of the bonds alone scatters more than that of mass. The lowest resonance is at 6.9 THz in r²SCAN, 6.9 THz in HSE06 and 5.1 THz in PBEsol.", "structure": {"host": {"cell_in_Å": {"r²SCAN": {"a": 7.605, "c": 2.906}, "HSE06": {"a": 7.598, "c": 2.902}, "PBEsol": {"a": 7.626, "c": 2.911}}, "sites_in_r²SCAN": [["Si", "6h", 0.1754, 0.406, 0.25], ["N", "2c", 0.3333, 0.6667, 0.25], ["N", "6h", 0.3303, 0.299, 0.25]], "starting_structure": "a measured one from the Crystallography Open Database"}, "the_guest's_place_in_r²SCAN_as_fractions_of_the_cell": [0.168, 0.406, 0.25], "nearby_atoms_in_r²SCAN_in_Å_from_the_guest_with_x_along_a_and_y_in_the_plane_of_a_and_b": [["Li", 0.0, 0.0, 0.0], ["N", 0.29, 1.88, 0.0], ["N", 1.75, -0.73, 0.0], ["N", -0.88, -0.48, 1.61], ["N", -0.88, -0.48, -1.61], ["Si", 0.03, -0.01, -2.87], ["Si", 0.03, -0.01, 2.87], ["Si", -1.09, 2.75, 0.0], ["Si", -2.15, -1.49, 1.47], ["Si", -2.15, -1.49, -1.47], ["Si", 1.82, 2.4, 0.0], ["Si", 2.46, -1.14, 1.41], ["Si", 2.46, -1.14, -1.41], ["N", -2.55, 1.77, 0.0], ["N", -2.17, -2.46, 0.0]]}, "notes": {"on all the methods": ["These values are for this defect alone, spread at random, with no clusters or precipitates. The higher concentrations may be far more than the crystal can dissolve.", "A charged defect comes with free carriers or with other defects that balance its charge, and their own scattering is left out, as is any heat that carriers conduct. For a shallow dopant, the free carriers can scatter more than the dopant does.", "The charge's pull on the ions is included only within the supercell. In 16 tests in r²SCAN, carrying it on to 11 Å by Coulomb's law typically raised the added resistivity by about 10% (from −4 to +21%), so it's probably a little low here, unless other charges screen that pull. The rates at the lowest frequencies typically rose by half, and at most nearly threefold, while some others fell. In 56 more tests it moved the lowest resonance by over 10% in about a tenth, and at most by a factor of two.", "In r²SCAN the defect has less symmetry in the small supercell than in the large one. So where HSE06 and PBEsol split neighbours or stiffnesses that are alike in r²SCAN, that's probably their small supercell's doing.", "Spin–orbit coupling is left out.", "In r²SCAN, the added resistivity at 1e20 per cm³ changes by 1% without the finest mesh of wavevectors, by relaxation times, and by 3.2% if the second neighbours' own force constants come from the strain alone.", "Our conductivity of pure β-Si3N4 is about twice the measured one in r²SCAN and HSE06, and 1.5 times in PBEsol. Li and others (1999) found 69 W/(m K) across c and 180 along it, in single grains of a ceramic, and Tatsumi, Togo and Tanaka (arXiv:1612.08480), who quote that, calculated nearly the same. We haven't explained the gap, though fresh force constants in PBEsol gave our own value again within 5%. So our conductivities, and the shares by which defects lower them, may be much too high.", "The pure crystal's own force constants and scattering rates were calculated once beforehand, in 600 core-hours, which the runs below leave out.", "VASP prints its BRMIX warning once in a charged cell's first, rough run, since that starts from neutral atoms' density. That one is harmless."]}, "run_times": ["r²SCAN relaxation in VASP (84 atoms): 435 s on 16 vCPUs (Intel Xeon).", "r²SCAN force constants in VASP, 3 runs (84 atoms): 775 to 2,035 s each on 16 vCPUs (AMD EPYC).", "the change in the force constants, and the supercell's stability, 4 runs: 1 to 4 s each on 4 vCPUs (AMD EPYC, Intel Xeon).", "r²SCAN relaxation in VASP (210 atoms): 859 s on 32 vCPUs (AMD EPYC).", "r²SCAN force constants in VASP, 4 runs (210 atoms): 977 to 1,230 s each on 32 vCPUs (AMD EPYC, Intel Xeon).", "the T-matrix, and the Boltzmann equation in phono3py, 3 runs: 162 to 204 s each on 16 vCPUs (AMD EPYC).", "the scattering's phase shifts, for any resonances, 3 runs: 78 to 83 s each on 16 vCPUs (AMD EPYC).", "HSE06 relaxation in VASP (84 atoms): 299 s on 16 vCPUs (AMD EPYC).", "HSE06 force constants in VASP, 3 runs (84 atoms): 1,008 to 2,795 s each on 16 vCPUs (AMD EPYC).", "PBEsol relaxation in VASP (84 atoms): 114 s on 16 vCPUs (AMD EPYC).", "PBEsol force constants in VASP (84 atoms): 808 s on 16 vCPUs (AMD EPYC)."]}